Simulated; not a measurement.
{"formula": "LaVOTe2", "space_group": "C2/m", "property": "relaxed structure and formation energy", "method": {"name": "r²SCAN", "program": "dft", "known_error": "On magnetic metals in our tests, it missed measured formation enthalpies by 0.08 eV per atom and volumes by 2% on average. Its competing phases and elements may have used any of our builds. Put on one zero, their energies agreed within 0.13 meV per atom in nine of ten, but about one magnetic run in fifty ended in another state."}, "notes": ["A learned potential took the relaxation's first steps, and DFT finished it. No distortion of lower symmetry was looked for, except any that an order of spins or orbitals brings, so the crystal may be unstable against one.", "The values with spin–orbit coupling rest on a further run, with no atom moved and the spins started along c. All the others leave it out.", "The hull is built from a list of measured and predicted phases of these elements, in the same method. Most of those were relaxed by a learned potential and then loosely by DFT, which in a few left the potential's cell as it was.", "In our tests the cohesive energies of 22 transition metals missed by 0.4 eV per atom on average, and a compound carries its elements' errors in proportion.", "The states at the Fermi level are averaged over about 0.1 eV.", "A label such as V1 counts that element's sites, in the structure's order.", "Our list of phases has no other structure of this formula, so none was compared.", "r²SCAN can give a metal moments that are too large, or that the real one lacks, and can choose the wrong order."], "caution": "Some of these results are doubtful; see the notes after them.", "values": {"formation_energy_eV_per_atom": -1.883, "energy_above_hull_meV_per_atom": 58, "cohesive_energy_eV_per_atom": 5.08, "band_gap_eV": 0.0, "states_at_fermi_level_per_eV_per_atom": 0.38, "unenhanced_sommerfeld_coefficient_mJ_per_K2_per_mol_of_atoms": 0.9, "density_g_per_cm3": 6.64, "volume_Å3_per_atom": 23.06, "magnetic_order": "ferromagnetic", "kind_of_order_is_decided_in_this_method": false, "net_moment_μB_per_formula_unit": 2.2, "formation_energy_with_spin_orbit_eV_per_atom": -1.879, "band_gap_with_spin_orbit_eV": 0.0, "states_at_fermi_level_with_spin_orbit_per_eV_per_atom": 0.4, "dimensions_of_bonding": 3, "is_polar": false, "nearest_neighbours_Å": {"V–O": 2.05, "La–O": 2.43, "V–Te": 2.73}, "neighbours": {"La": "3 O (2 at 2.43 and 1 at 2.44 Å) and 5 Te (1 at 3.34, 2 at 3.38 and 2 at 3.46 Å) [2 more Te at 4.00 to 4.02 Å]", "V1": "6 Te (4 at 2.73 and 2 at 2.85 Å) [VTe₆ octahedron, angles 82 to 98°]", "V2": "2 O at 2.05 Å (180° apart) and 4 Te at 2.85 Å [VO₂Te₄ octahedron, angles 87 to 93°]", "O": "1 V at 2.05 Å and 3 La (2 at 2.43 and 1 at 2.44 Å)", "Te1": "3 V at 2.85 Å and 3 La (1 at 3.34 and 2 at 3.46 Å)", "Te2": "2 V at 2.73 Å (98° apart) and 2 La at 3.38 Å"}, "shortest_distances_of_other_pairs_Å": {"La–V": 3.71, "La–La": 3.78}, "lowest_mixture_of_other_formulas": [{"formula": "La2O2Te", "space_group": "I4/mmm", "share_of_atoms": 0.5, "formation_energy_eV_per_atom": -3.302, "structure_is_from": "the Materials Project"}, {"formula": "V3Te4", "space_group": "C2/m", "share_of_atoms": 0.35, "formation_energy_eV_per_atom": -0.595, "structure_is_from": "the Materials Project"}, {"formula": "VTe2", "space_group": "Pa-3", "share_of_atoms": 0.15, "formation_energy_eV_per_atom": -0.54, "structure_is_by_analogy": true}], "energy_above_that_mixture_meV_per_atom": 58}, "structure": {"cell": {"a": 12.17, "b": 4.11, "c": 9.229, "beta": 92.24}, "sites": [["La", "4i", 0.2178, 0, 0.3317], ["V", "2a", 0, 0, 0], ["V", "2d", 0, 0.5, 0.5], ["O", "4i", 0.3374, 0, 0.5503], ["Te", "4i", 0.0563, 0, 0.7029], ["Te", "4i", 0.357, 0, 0.9461]], "relaxed_in": "r²SCAN", "before_relaxation": {"source": "a calculated one, made by putting other elements into a structure from the Materials Project or the Crystallography Open Database and relaxing it with the learned potential PET-OMat", "space_group": "C2/m", "cell": {"a": 12.301, "b": 4.088, "c": 9.3, "beta": 91.84}, "sites": [["La", "4i", 0.2217, 0, 0.334], ["V", "2a", 0, 0, 0], ["V", "2d", 0, 0.5, 0.5], ["O", "4i", 0.3289, 0, 0.5543], ["Te", "4i", 0.0548, 0, 0.7092], ["Te", "4i", 0.3558, 0, 0.9537]]}}, "notes_on_the_results": {"notes": ["Through its 3 O and 5 Te, La shares faces with 2 La and 2 V, edges with 2 La and 2 V, and corners with 4 La and 6 V. Through its 6 Te, V1 shares faces with 2 La, edges with 2 V, and corners with 8 La and 4 V (V–Te–V 125°). Through its 2 O and 4 Te, V2 shares faces with 2 La, edges with 4 La and 2 V, and corners with 4 La and 4 V (V–Te–V 125°).", "The formation energy is relative to double hcp La, bcc V, O₂ molecules and trigonal Te.", "The relaxed crystal is itself among the listed phases, one built by analogy with a form of LaVOSe₂.", "The magnetic order is undecided, since the lowest states are too close to rank with confidence."]}, "run_times": {"relaxation_and_ground_state": ["r²SCAN single point, 2 runs (10 atoms): 15 s (48 k-points, spin-polarised) and 24 s (240 k-points, light settings) on 4 vCPUs (AMD EPYC).", "r²SCAN single point, 19 runs (spin-polarised): from 12 s (10 atoms, 240 k-points, light settings) to 2.4 min (40 atoms, 96 k-points) on 16 vCPUs (AMD EPYC), summing to 13 min.", "r²SCAN relaxation, 5 runs (spin-polarised): from 34 s (10 atoms, 162 k-points, 9 steps) to 4.2 min (20 atoms, 100 k-points, 8 steps) on 16 vCPUs (AMD EPYC), summing to 9.4 min.", "r²SCAN single point with band energies (10 atoms, 384 k-points, bands at 277 k-points, spin-polarised): 50 s on 16 vCPUs (AMD EPYC).", "r²SCAN single point with density of states (10 atoms, 96 k-points, 768-point k-mesh for the density of states, spin-polarised): 18 s on 16 vCPUs (AMD EPYC).", "r²SCAN+SOC single point with density of states (10 atoms, 96 k-points, 768-point k-mesh for the density of states): 1.9 min on 16 vCPUs (AMD EPYC).", "Together these used 6.8 vCPU-hours."]}}